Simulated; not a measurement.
{"formula": "AlSe", "space_group": "P-6m2", "property": "Pockels effect", "method": {"name": "r²SCAN perturbation theory for χ⁽²⁾, the Raman tensors and the Born charges, and r²SCAN+rVV10 finite displacements for the vibrations at Γ, in a clamped cell at 0 K and at low optical frequency", "program": "The DFT code, with our own scripts for combining those by Veithen, Gonze and Ghosez's formula", "known_error": "In our tests on ten bulk crystals with gaps over 1.5 eV in r²SCAN, a main entry was typically 16% from the measured one and 0.6 to 1.3 times it, but three or four times off against films of AlN and GaN, and other entries were rougher."}, "notes": ["r is in Voigt's notation, with x along a and z along c. Symmetry gives the entries that aren't listed, and all change sign in the inverted crystal.", "Each largest value is over all polarisations of the light and directions of the field. The field's sense, which isn't given, is the one that makes r positive, and its parts' signs follow that.", "A field E changes the refractive index n by −n³rE/2.", "The remaining notes are on the crystal's structure and ground state.", "The gap in r²SCAN+rVV10 is typically 20 to 30% too narrow, by our tests."], "values": {"largest_r_pm_per_V": 1.18, "largest_n3r_pm_per_V": 19.2, "largest_n3r_over_the_permittivity_along_the_field_pm_per_V": 2.17, "of_the_largest_r": {"light_polarised": "along a", "field": "at θ = 90° from z and φ = 90° from x", "electrons_part_pm_per_V": 1.47, "ions_part_pm_per_V": -0.29, "clamped_permittivity_along_the_field": 8.85, "vibrations_that_give_most": [{"frequency_cm-1": 298, "part_pm_per_V": -0.23, "kinetic_energy": "75% on Al and 25% on Se"}, {"frequency_cm-1": 299, "part_pm_per_V": -0.09, "kinetic_energy": "74% on Al and 26% on Se"}]}, "r_pm_per_V": {"r22": 1.18}, "electrons_parts_pm_per_V": {"r22": 1.47}, "ions_parts_pm_per_V": {"r22": -0.29}, "refractive_indices_for_light_polarised": {"across c": 2.538, "along c": 2.224}}, "structure": {"cell": {"a": 3.747, "c": 16.442}, "sites": [["Al", "2g", 0, 0, 0.0784], ["Al", "2h", "1/3", "2/3", 0.4216], ["Se", "2g", 0, 0, 0.352], ["Se", "2i", "2/3", "1/3", 0.148]], "relaxed_in": "r²SCAN+rVV10", "starting_structure": "a calculated one from the Alexandria database"}, "ground_state": {"method": "r²SCAN+rVV10", "program": "dft", "energy_above_hull_meV_per_atom": 11, "magnetic_order": "none"}, "notes_on_the_results": {"notes": ["The electrons' response keeps r²SCAN's own gap, which is about 1.6 eV on its k-mesh, though a mesh can miss the band edges. The cell is clamped, as above its acoustic resonances, so the part that a piezoelectric strain adds is left out.", "The product n³r is largest for about the same light and field as r.", "The ratio of n³r to the clamped permittivity along the field is largest for about the same light and field as r."]}, "run_times": {"this_property": ["r²SCAN DFPT Raman tensors and χ⁽²⁾ with their ground state (8 atoms, 72 k-points, 300-point k-mesh for the density and further k-points of its own for the field's response): 50 s on 16 vCPUs (AMD EPYC).", "r²SCAN+rVV10 finite-difference Γ-point phonons with their ground state (8 atoms, 98 k-points): 49 s on 16 vCPUs (Intel Xeon).", "r²SCAN DFPT permittivity and Born charges with their ground state (8 atoms, 98 k-points, further k-points of its own for the field's response): 34 s on 4 vCPUs (AMD EPYC).", "Together these used 29 vCPU-minutes."]}}